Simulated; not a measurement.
{"formula": "RuW2Se4", "space_group": "P-1", "property": "relaxed structure and formation energy", "method": {"name": "r²SCAN", "program": "our DFT code", "known_error": "On compounds other than oxides and halides in our tests, it missed measured formation enthalpies by 0.06 eV per atom and volumes by 1.6% on average. Its competing phases and elements may have used any of our builds. Put on one zero, their energies agreed within 0.13 meV per atom in nine of ten, but about one magnetic run in fifty ended in another state."}, "notes": ["A learned potential took the relaxation's first steps, and DFT finished it. No distortion of lower symmetry was looked for, except any that an order of spins or orbitals brings, so the crystal may be unstable against one.", "The values with spin–orbit coupling rest on a further run, with no atom moved. All the others leave it out. In our tests on six compounds, our DFT code and VASP differed by 0.01 eV per atom on average in the coupling's effect on the formation energy.", "The hull is built from a list of measured and predicted phases of these elements, in the same method. Most of those were relaxed by a learned potential and then loosely by DFT, which in a few left the potential's cell as it was.", "In our tests the cohesive energies of 22 transition metals missed by 0.4 eV per atom on average, and a compound carries its elements' errors in proportion.", "A label such as W1 counts that element's sites, in the structure's order.", "The formation energy is relative to hcp Ru, bcc W and trigonal Se.", "Our list of phases has no other structure of this formula, so none was compared."], "caution": "Some of these results are doubtful; see the notes after them.", "values": {"formation_energy_eV_per_atom": -0.546, "energy_above_hull_meV_per_atom": 0, "cohesive_energy_eV_per_atom": 5.17, "band_gap_eV": 0.63, "gap_is_direct": false, "least_direct_gap_eV": 0.7, "density_g_per_cm3": 8.56, "volume_Å3_per_atom": 21.75, "magnetic_order": "none", "formation_energy_with_spin_orbit_eV_per_atom": -0.528, "band_gap_with_spin_orbit_eV": 0.62, "least_direct_gap_with_spin_orbit_eV": 0.67, "dimensions_of_bonding": 3, "is_polar": false, "nearest_neighbours_Å": {"Ru–Se": 2.48, "W–Se": 2.52}, "neighbours": {"Ru": "5 Se at 2.48 to 2.64 Å and 4 W (1 at 2.67, 1 at 2.68 and 2 at 2.71 Å)", "W1 and W2": "5 Se at 2.52 to 2.66 Å, 3 W (2 at 2.62 to 2.67 and 1 at 3.49 to 3.51 Å) and 2 Ru at 2.67 to 2.71 Å", "Se1 and Se4": "1 Ru at 2.49 to 2.50 Å and 3 W at 2.55 to 2.66 Å", "Se2": "2 W at 2.55 and 2.56 Å and 2 Ru at 2.56 and 2.64 Å", "Se3": "1 Ru at 2.48 Å and 2 W at 2.52 and 2.54 Å"}, "shortest_distances_of_other_pairs_Å": {"Ru–Ru": 3.53}, "lowest_mixture_of_other_formulas": [{"formula": "WSe2", "space_group": "P6_3/mmc", "share_of_atoms": 0.804, "formation_energy_eV_per_atom": -0.613, "structure_is_from": "the Materials Project"}, {"formula": "WRu7", "space_group": "P-3m1", "share_of_atoms": 0.143, "formation_energy_eV_per_atom": -0.039, "structure_is_from": "our own calculations"}, {"formula": "RuSe2", "space_group": "Pa-3", "share_of_atoms": 0.054, "formation_energy_eV_per_atom": -0.524, "structure_is_from": "the Materials Project"}], "energy_above_that_mixture_meV_per_atom": -20}, "structure": {"cell": {"a": 6.695, "b": 6.688, "c": 6.844, "alpha": 94.29, "beta": 92.15, "gamma": 94.02}, "sites": [["Ru", "2i", 0.0899, 0.4492, 0.2634], ["W", "2i", 0.0418, 0.2358, 0.9101], ["W", "2i", 0.2633, 0.5847, 0.9485], ["Se", "2i", 0.1276, 0.8717, 0.7701], ["Se", "2i", 0.217, 0.3774, 0.6194], ["Se", "2i", 0.2881, 0.7789, 0.2833], ["Se", "2i", 0.3703, 0.2677, 0.1213]], "relaxed_in": "r²SCAN", "before_relaxation": {"source": "a guess, made by putting other elements into another crystal's structure, and relaxing or resizing it with learned potentials", "space_group": "P-1", "cell": {"a": 6.692, "b": 6.694, "c": 6.86, "alpha": 93.85, "beta": 92.64, "gamma": 93.75}, "sites": [["Ru", "2i", 0.091, 0.4475, 0.2615], ["W", "2i", 0.04, 0.2342, 0.9101], ["W", "2i", 0.2654, 0.584, 0.9477], ["Se", "2i", 0.1267, 0.871, 0.768], ["Se", "2i", 0.2163, 0.3781, 0.62], ["Se", "2i", 0.293, 0.7791, 0.2818], ["Se", "2i", 0.3695, 0.2632, 0.1174]]}}, "notes_on_the_results": {"notes": ["With a gap as narrow as this crystal's, r²SCAN can put the wrong valley lowest, as it does in Ge.", "Through its 5 Se, Ru shares edges with 1 Ru and 4 W, and corners with 4 W. Through its 5 Se, each W shares edges with 2 Ru and 3 W, and corners with 2 Ru and 2 W (W–Se–W 130 to 132°).", "The relaxed crystal is itself among the listed phases, one built by analogy with a form of RuMo₂Se₄.", "No moments survive from a start with parallel spins.", "The band gap is indirect, from a point near k = (0.1, 0.08, 0.14) to Γ. At their nearest, the two edges' k-points lie 0.19 Å⁻¹ apart. The least direct gap lies at a point near k = (0.04, 0.08, 0.08). Here k is in the reciprocal axes of the conventional cell.", "At its size, the gap in r²SCAN is typically 20 to 40% too narrow, by our tests, and can be under half the real one."]}, "run_times": {"relaxation_and_ground_state": ["The learned potential PET-MAD, first guess at the structure, which DFT may not use (14 atoms): 14 s on 4 vCPUs (AMD EPYC).", "Our DFT code, r²SCAN single point, 2 runs (14 atoms): 10 s (36 k-points, spin-polarised) and 12 s (128 k-points) on 16 vCPUs (AMD EPYC).", "Our DFT code, r²SCAN single point (14 atoms, 48 k-points): 16 s on 4 vCPUs (AMD EPYC).", "Our DFT code, r²SCAN relaxation (14 atoms, 72 k-points, 6 steps): 21 s on 16 vCPUs (AMD EPYC).", "Our DFT code, r²SCAN single point with band energies, 3 runs (14 atoms, 90 k-points): from 15 s (bands at 52 k-points) to 32 s (bands at 197 k-points) on 16 vCPUs (AMD EPYC), summing to 64 s.", "Our DFT code, r²SCAN+SOC single point with band energies (14 atoms, 48 k-points, bands at 15 k-points): 27 s on 16 vCPUs (AMD EPYC).", "Together these used 38 vCPU-minutes."]}}